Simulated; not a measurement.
{"formula": "Ba2Pt4Ga3Sb", "space_group": "P-4m2", "property": "optical response and colour of a metal", "method": {"name": "r²SCAN", "program": "dft", "known_error": "In our tests on 21 metals, its reflectance near 633 nm missed the measured one by 4 percentage points in the median, but by 19 to 28 in copper, TiN and AuAl₂, and in an earlier test by 38 in VN."}, "notes": ["The spectrum is that of independent particles, without local fields or spin–orbit coupling. The free electrons' damping isn't calculated, but taken as 0.1 eV. The transitions between bands are smeared by 0.1 eV, and their lifetimes, which would smooth peaks and dips, are left out.", "A reflectance is a flat surface's at normal incidence, and the colour is that of its mirror reflection in daylight. They and ε are means over polarisations. The film is free-standing and has that mean ε, and the sunlight is AM1.5G. The sphere is far smaller than the wavelength, and a value for a range is a mean over photon energy.", "The lowest plasmon is taken as the first energy at which ε₁ rises through zero with an ε₂ under 2, or under 5 if that zero is sharp. The strongest peak of energy loss can lie far higher. Over 8 eV ε₁ often grazes zero, so the plasmon can be many eV wide, and another zero could have counted. Its energy hasn't been tested against measurement."], "structure": {"cell": {"a": 4.609, "c": 10.25}, "sites": [["Ba", "2g", 0, 0.5, 0.2415], ["Pt", "1a", 0, 0, 0], ["Pt", "1b", 0.5, 0.5, 0], ["Pt", "2g", 0, 0.5, 0.6302], ["Ga", "1c", 0.5, 0.5, 0.5], ["Ga", "2g", 0, 0.5, 0.884], ["Sb", "1d", 0, 0, 0.5]], "relaxed_in": "r²SCAN", "starting_structure": "a calculated one from the Alexandria database"}, "values": {"unscreened_plasma_energy_of_free_electrons_eV": 3.98, "least_unscreened_plasma_energy_over_polarisations_eV": 2.19, "polarisation_of_plasmon_and_onset": "across c", "lowest_plasmon_eV": 12.11, "interband_onset_eV": null, "reflectance_percent": {"450 nm": 47, "550 nm": 62, "633 nm": 65, "650 nm": 65}, "permittivity_at_633_nm": {"ε1": -9.7, "ε2": 17}, "interband_ε2": {"0.5 eV": 65, "0.75 eV": 42, "1 eV": 30, "1.25 eV": 26, "1.5 eV": 28, "2 eV": 16, "3 eV": 7.5, "5 eV": 6.5}, "plasmonic_quality_−ε1/ε2_at_633_nm": 0.57, "colour_CIELAB": {"L*": 83, "a*": -4, "b*": 13, "C*": 14}, "sunlight_absorbed_by_an_opaque_piece_percent": 38, "daylight_through_a_10_nm_film_percent": 31, "width_of_hyperbolic_range_eV": 0.0, "absorption_of_a_small_sphere_in_water_um2_per_um3": {"400 to 700 nm": 26, "700 to 1350 nm": 4.8}, "mean_interband_ε2_from_800_to_2500_nm": 35}, "ground_state": {"method": "r²SCAN", "program": "dft", "energy_above_hull_meV_per_atom": 51, "magnetic_order": "none"}, "notes_on_the_results": {"notes": ["The free electrons' plasma energy is 3.98 eV (4.6 across c and 2.2 along c). The plasmon is given for light polarised across c, where the crystal conducts best. That polarisation's ε₁ first rises through zero at 4.27 eV, but with an ε₂ of 5.5 that is too damped to count as a plasmon. The lowest zero that is sharp, or has little loss, is the plasmon at 12.11 eV.", "For light polarised across c, the ε₂ of the transitions between bands is already over 1 at 0.3 eV, the lowest energy that is looked at, so no onset is given. A clear window, in which it stays under 1 just above the plasmon, is looked for only where the plasmon lies under 5 eV.", "Between 0.5 and 5 eV, a small sphere of it in water absorbs with its most prominent peak at 2.76 eV, where its cross-section for each volume is 43 μm² per μm³ and ε is −1.9 + 5.4i for the polarisation that absorbs most. The sphere's plasmon needs ε₁ near −3.5 and a small ε₂.", "From 2.91 eV to 4.26 eV, ε₁ is negative for one polarisation and positive for another, and that is the widest of several such stretches. But to count as hyperbolic it has to be larger in size than ε₂ in both, and no such range is 0.05 eV wide. Within that stretch it comes nearest at 3.17 eV, where ε is −2.3 + 7.6i across c and 1.7 + 5.6i along c."]}, "run_times": {"this_property": ["r²SCAN single point with independent-particle optics (10 atoms, 294 k-points, 147-point k-mesh for the optics, 168 bands, k·p interpolation between the k-points): 1.8 min on 4 vCPUs (AMD EPYC)."]}}